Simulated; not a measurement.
{"formula": "Zr2SnGeTe2", "space_group": "P-4m2", "property": "optical response and colour of a metal", "method": {"name": "r²SCAN", "program": "dft", "known_error": "In our tests on 21 metals, its reflectance near 633 nm missed the measured one by 4 percentage points in the median, but by 19 to 28 in copper, TiN and AuAl₂, and in an earlier test by 38 in VN."}, "notes": ["The spectrum is that of independent particles, without local fields or spin–orbit coupling. The free electrons' damping isn't calculated, but taken as 0.1 eV. The transitions between bands are smeared by 0.1 eV, and their lifetimes, which would smooth peaks and dips, are left out.", "A reflectance is a flat surface's at normal incidence, and the colour is that of its mirror reflection in daylight. They and ε are means over polarisations. The film is free-standing and has that mean ε, and the sunlight is AM1.5G. The sphere is far smaller than the wavelength, and a value for a range is a mean over photon energy.", "The lowest plasmon is taken as the first energy at which ε₁ rises through zero with an ε₂ under 2, or under 5 if that zero is sharp. The strongest peak of energy loss can lie far higher. Over 8 eV ε₁ often grazes zero, so the plasmon can be many eV wide, and another zero could have counted. Its energy hasn't been tested against measurement."], "values": {"unscreened_plasma_energy_of_free_electrons_eV": 1.83, "least_unscreened_plasma_energy_over_polarisations_eV": 0.84, "polarisation_of_plasmon_and_onset": "across c", "lowest_plasmon_eV": 17.25, "interband_onset_eV": null, "reflectance_percent": {"450 nm": 48, "550 nm": 49, "633 nm": 48, "650 nm": 48}, "permittivity_at_633_nm": {"ε1": 13, "ε2": 18}, "interband_ε2": {"0.5 eV": 18, "0.75 eV": 5.9, "1 eV": 9.5, "1.25 eV": 16, "1.5 eV": 20, "2 eV": 18, "3 eV": 19, "5 eV": 12}, "colour_CIELAB": {"L*": 75, "a*": 0, "b*": 1, "C*": 1}, "sunlight_absorbed_by_an_opaque_piece_percent": 51, "daylight_through_a_10_nm_film_percent": 22, "width_of_hyperbolic_range_eV": 0.35, "absorption_of_a_small_sphere_in_water_um2_per_um3": {"400 to 700 nm": 9.7, "700 to 1350 nm": 3.5}, "mean_interband_ε2_from_800_to_2500_nm": 12}, "structure": {"cell": {"a": 3.987, "c": 8.74}, "sites": [["Zr", "2g", 0, 0.5, 0.2561], ["Sn", "1a", 0, 0, 0], ["Ge", "1b", 0.5, 0.5, 0], ["Te", "2g", 0, 0.5, 0.621]], "relaxed_in": "r²SCAN", "starting_structure": "a calculated one from the Open Quantum Materials Database"}, "ground_state": {"method": "r²SCAN", "program": "dft", "energy_above_hull_meV_per_atom": 11, "magnetic_order": "none"}, "notes_on_the_results": {"notes": ["The free electrons' plasma energy is 1.83 eV (2.2 across c and 0.8 along c). The plasmon is given for light polarised across c, where the crystal conducts best. That polarisation's ε₁ first rises through zero at 0.83 eV, but with an ε₂ of 6.2 that is too damped to count as a plasmon. The lowest zero that is sharp, or has little loss, is the plasmon at 17.25 eV.", "Up to 8 eV, the mean ε₂ of the transitions between bands has a local peak of 20 at 3.7 eV. For light polarised across c, the ε₂ of the transitions between bands is already over 1 at 0.3 eV, the lowest energy that is looked at, so no onset is given. A clear window, in which it stays under 1 just above the plasmon, is looked for only where the plasmon lies under 5 eV.", "At 633 nm, depending on the polarisation, it reflects 47% across c and 50% along c, a contrast of 2 points by the unrounded values.", "Between 0.5 and 5 eV, a small sphere of it in water absorbs with its most prominent peak at 0.80 eV, where its cross-section for each volume is 9.4 μm² per μm³ and ε is −2.8 + 6.2i for the polarisation that absorbs most. By 5 eV that cross-section has risen further, to 43. The sphere's plasmon needs ε₁ near −3.5 and a small ε₂.", "From 0.41 eV to 0.76 eV the crystal is hyperbolic: ε₁ is negative for one polarisation and positive for another, and in both larger in size than ε₂. The loss matters least at 0.56 eV, where ε is −45 + 17i across c and 19 + 6.4i along c. Its lower end is set by the positive ε₁, and just beyond it ε is 11 + 12i along c. Its upper end is set by the negative ε₁, and just beyond it ε is −6.4 + 6.4i across c."]}, "run_times": {"this_property": ["r²SCAN single point with independent-particle optics (6 atoms, 432 k-points, 92 bands, k·p interpolation between the k-points): 61 s on 4 vCPUs (AMD EPYC)."]}}